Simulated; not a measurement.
{"material": "amorphous DyInO₃ on Si", "family": "amorphous insulators on silicon, germanium and other cubic channels", "design": {"channel": "Si", "host": "In", "guest": "Dy", "share": 0.5, "nitrogen": 0}, "what": "one cell of amorphous DyInO₃", "formula": "Dy21In21O63", "method": "Quenched from the melt with the learned potential PET-MAD, which also gave the vibrations, and relaxed with its cell in r²SCAN (our DFT code). The gap with vibrations is from one snapshot, so its difference from the gap at rest is noisy. A gap is at Γ. It passes over one filled level for every 20 anions, and up to as many empty ones that are spread over fewer than ten atoms. The optical permittivity is from r²SCAN in VASP.", "check_against_measurements": {"summary": "This method failed its check, against internal photoemission from one group on 12 channels and photoemission from seven groups on silicon. Between channels, a change in the insulator's conduction edge over the channel's valence edge was 0.68 eV off (root mean square), where 0.5 was allowed and predicting no change gives 0.70. A change of insulator was 0.69 eV off for electrons, against 0.64, and 0.87 for holes, against 0.92. Without silica, both were about twice as far off as predicting no change. Against internal photoemission, the conduction edges of insulators other than silica lay 0.5 eV too low on silicon, on average, and 0.5 eV too high on germanium. Barriers for holes were 0.7 eV too high on average, and Al₂O₃'s and HfO₂'s on silicon 0.9 to 2.3 eV too high. Nine of the alloy channels weren't compared, SiGe among them. The channel's gap, which the barrier for electrons subtracts, is unchecked, as are the density, the permittivity and the bonds.", "properties": {}}, "known_limit": "Where our DFT code holds a lanthanide's 4f shell in the core, it uses pslibrary's PAW files with an added f projector. That projector was set by agreement with VASP, so a repeat in VASP isn't wholly independent.", "caveats": ["The learned potential treated Dy as Y. DFT has Dy with its 4f shell in the core, so the edges leave out any 4f levels.", "By our own rule, a cell is partly crystallised if its cations' strongest Bragg peak is over half a perfect crystal's. Glassy ones have 0.15 to 0.4 of it, and some lie between.", "The hybrid's gaps of these glasses can miss those of real films by about 2 eV either way. Silica's is 9.9 eV against a measured 8.9 (Afanas'ev and Stesmans, 2000)."], "quench_ps": 13.8, "partly_crystallised": false, "density_g_cm3": 7.469, "optical_permittivity_zz": 4.045, "gap_ev": {"r2scan": 2.343, "hse06": 3.318, "dielectric_dependent_pbe0": 4.024, "dielectric_dependent_pbe0_with_vibrations": 3.74}, "cations": {"Dy": {"anions_around": 6.619, "median_bond_angstrom": 2.295}, "In": {"anions_around": 5.286, "median_bond_angstrom": 2.159}}, "largest_force_left_ev_angstrom": 0.026, "structure_from_learned_potential": {"lattice_angstrom": [[11.559, 0.0, 0.0], [0.0, 11.559, 0.0], [0.0, 0.0, 11.559]], "sites_fractional": [["Dy", 0.7752, 0.8884, 0.8272], ["O", 0.0775, 0.3299, 0.0586], ["Dy", 0.8269, 0.7372, 0.1239], ["In", 0.702, 0.4625, 0.1138], ["Dy", 0.7115, 0.1163, 0.0202], ["In", 0.2714, 0.9353, 0.1363], ["O", 0.2397, 0.6836, 0.431], ["In", 0.5352, 0.9252, 0.6439], ["In", 0.9858, 0.0127, 0.9854], ["O", 0.6329, 0.0813, 0.206], ["In", 0.5382, 0.8846, 0.0849], ["O", 0.2621, 0.5256, 0.0171], ["O", 0.1813, 0.3404, 0.7496], ["O", 0.6774, 0.5336, 0.7514], ["O", 0.7538, 0.2833, 0.1312], ["O", 0.2539, 0.1012, 0.8458], ["O", 0.6637, 0.2804, 0.6561], ["Dy", 0.8612, 0.5241, 0.848], ["O", 0.6221, 0.7816, 0.7588], ["O", 0.9264, 0.5197, 0.6674], ["In", 0.858, 0.5133, 0.3412], ["Dy", 0.5995, 0.3674, 0.8314], ["O", 0.7865, 0.8317, 0.5354], ["Dy", 0.4114, 0.1601, 0.9224], ["Dy", 0.235, 0.4925, 0.394], ["O", 0.7965, 0.3458, 0.8446], ["In", 0.0566, 0.9629, 0.63], ["O", 0.5948, 0.9438, 0.4544], ["O", 0.1393, 0.0469, 0.0692], ["O", 0.0528, 0.2102, 0.2794], ["O", 0.1978, 0.723, 0.7975], ["O", 0.5408, 0.1939, 0.4098], ["In", 0.7583, 0.0063, 0.5223], ["O", 0.8888, 0.7217, 0.7925], ["Dy", 0.567, 0.5111, 0.3779], ["O", 0.9624, 0.6126, 0.4338], ["In", 0.6721, 0.2441, 0.2973], ["In", 0.3721, 0.7363, 0.3226], ["Dy", 0.555, 0.6469, 0.6256], ["O", 0.5926, 0.2024, 0.9158], ["O", 0.8897, 0.8322, 0.2914], ["O", 0.7568, 0.6037, 0.9981], ["Dy", 0.2029, 0.2065, 0.1503], ["Dy", 0.6915, 0.7686, 0.3834], ["O", 0.1225, 0.5533, 0.2671], ["Dy", 0.5914, 0.6439, 0.8985], ["O", 0.8925, 0.8562, 0.9924], ["O", 0.3335, 0.2868, 0.5419], ["Dy", 0.0694, 0.7325, 0.3197], ["O", 0.3981, 0.5569, 0.2821], ["O", 0.0393, 0.5324, 0.9216], ["O", 0.8093, 0.1134, 0.3799], ["O", 0.8978, 0.4542, 0.1745], ["In", 0.0639, 0.5207, 0.1066], ["In", 0.5082, 0.2389, 0.581], ["O", 0.4284, 0.2984, 0.7606], ["O", 0.847, 0.0765, 0.8839], ["O", 0.1381, 0.1158, 0.524], ["In", 0.0687, 0.4189, 0.6259], ["In", 0.3513, 0.44, 0.6769], ["In", 0.2259, 0.9258, 0.8465], ["O", 0.4437, 0.0795, 0.6466], ["O", 0.5016, 0.4665, 0.5569], ["O", 0.1072, 0.3524, 0.4619], ["In", 0.18, 0.3917, 0.9189], ["Dy", 0.268, 0.1468, 0.6676], ["O", 0.2181, 0.5331, 0.6016], ["O", 0.5694, 0.3896, 0.229], ["O", 0.9149, 0.0659, 0.602], ["O", 0.5249, 0.6937, 0.4233], ["O", 0.7177, 0.6008, 0.2562], ["Dy", 0.0387, 0.7417, 0.9167], ["O", 0.4689, 0.7304, 0.0102], ["Dy", 0.9015, 0.6982, 0.5948], ["Dy", 0.9767, 0.2001, 0.4615], ["O", 0.4428, 0.8836, 0.2413], ["Dy", 0.814, 0.1857, 0.7347], ["O", 0.6835, 0.8466, 0.1995], ["Dy", 0.2401, 0.7418, 0.6107], ["O", 0.0094, 0.6933, 0.1132], ["O", 0.6937, 0.0184, 0.6916], ["O", 0.5572, 0.4678, 0.9965], ["In", 0.3194, 0.6706, 0.9223], ["O", 0.407, 0.0083, 0.0364], ["O", 0.8852, 0.0891, 0.1215], ["In", 0.8024, 0.9863, 0.2458], ["O", 0.2192, 0.8209, 0.2549], ["O", 0.4328, 0.5772, 0.7893], ["O", 0.0426, 0.9317, 0.8236], ["O", 0.3134, 0.0959, 0.2823], ["In", 0.49, 0.0385, 0.3272], ["O", 0.6592, 0.9376, 0.9667], ["O", 0.7535, 0.3778, 0.4039], ["Dy", 0.4025, 0.4345, 0.1338], ["O", 0.9139, 0.3008, 0.6093], ["O", 0.4236, 0.7876, 0.6218], ["Dy", 0.7648, 0.4306, 0.5958], ["O", 0.2326, 0.9435, 0.6656], ["O", 0.0571, 0.8017, 0.5556], ["O", 0.319, 0.2917, 0.0198], ["In", 0.2414, 0.218, 0.4019], ["O", 0.2853, 0.342, 0.269], ["O", 0.2234, 0.8228, 0.9928], ["In", 0.9329, 0.2691, 0.1581], ["O", 0.7194, 0.5995, 0.5076]]}, "structure_after_r2scan": {"lattice_angstrom": [[11.443, 0.119, -0.165], [0.119, 11.622, -0.048], [-0.165, -0.048, 11.424]], "sites_fractional": [["Dy", 0.7687, 0.888, 0.8291], ["O", 0.0889, 0.3209, 0.0545], ["Dy", 0.8336, 0.7256, 0.1248], ["In", 0.713, 0.4607, 0.1192], ["Dy", 0.7094, 0.1198, 0.0244], ["In", 0.2715, 0.9312, 0.1425], ["O", 0.2482, 0.6825, 0.4359], ["In", 0.5209, 0.9314, 0.657], ["In", 0.9765, 0.004, 0.9926], ["O", 0.627, 0.083, 0.2043], ["In", 0.5374, 0.8854, 0.0829], ["O", 0.2617, 0.5247, 0.0231], ["O", 0.1908, 0.347, 0.744], ["O", 0.674, 0.5363, 0.7451], ["O", 0.7614, 0.2815, 0.1332], ["O", 0.2319, 0.1383, 0.8517], ["O", 0.6599, 0.2839, 0.6459], ["Dy", 0.8626, 0.5245, 0.8461], ["O", 0.6139, 0.7856, 0.7654], ["O", 0.9241, 0.5214, 0.6609], ["In", 0.9447, 0.4721, 0.3515], ["Dy", 0.6011, 0.3761, 0.8295], ["O", 0.7724, 0.8171, 0.5485], ["Dy", 0.423, 0.1548, 0.8927], ["Dy", 0.2598, 0.4926, 0.4023], ["O", 0.7971, 0.3495, 0.8391], ["In", 0.0558, 0.9668, 0.6373], ["O", 0.5671, 0.9711, 0.4783], ["O", 0.141, 0.04, 0.0585], ["O", 0.0598, 0.2001, 0.2812], ["O", 0.1871, 0.6976, 0.7953], ["O", 0.5407, 0.2058, 0.4087], ["In", 0.7447, 0.993, 0.5273], ["O", 0.8873, 0.7211, 0.7941], ["Dy", 0.5651, 0.5194, 0.3703], ["O", 0.9203, 0.6342, 0.4196], ["In", 0.6814, 0.2427, 0.3021], ["In", 0.3796, 0.7446, 0.3304], ["Dy", 0.5597, 0.6555, 0.6152], ["O", 0.6009, 0.2079, 0.905], ["O", 0.8964, 0.8322, 0.2941], ["O", 0.7623, 0.6016, 0.9934], ["Dy", 0.2271, 0.2002, 0.1257], ["Dy", 0.7317, 0.7318, 0.3765], ["O", 0.1093, 0.5464, 0.2897], ["Dy", 0.5911, 0.6453, 0.8977], ["O", 0.8854, 0.8501, 0.9964], ["O", 0.3202, 0.2822, 0.5283], ["Dy", 0.0713, 0.7364, 0.3308], ["O", 0.3964, 0.5624, 0.2749], ["O", 0.0413, 0.526, 0.9227], ["O", 0.7987, 0.0981, 0.3848], ["O", 0.9154, 0.448, 0.1703], ["In", 0.0794, 0.5194, 0.1097], ["In", 0.4989, 0.2294, 0.5821], ["O", 0.4328, 0.3114, 0.7477], ["O", 0.8413, 0.0761, 0.8893], ["O", 0.1267, 0.1182, 0.5231], ["In", 0.0668, 0.4162, 0.627], ["In", 0.3482, 0.4557, 0.6771], ["In", 0.2209, 0.9622, 0.8767], ["O", 0.4354, 0.0901, 0.6909], ["O", 0.4573, 0.5, 0.5339], ["O", 0.076, 0.3686, 0.4495], ["In", 0.1863, 0.3873, 0.9171], ["Dy", 0.2515, 0.1605, 0.6665], ["O", 0.2041, 0.534, 0.5947], ["O", 0.5768, 0.3851, 0.2333], ["O", 0.9039, 0.0587, 0.6031], ["O", 0.5419, 0.7076, 0.4113], ["O", 0.7172, 0.5917, 0.2466], ["Dy", 0.0432, 0.7395, 0.918], ["O", 0.4688, 0.7315, 0.0112], ["Dy", 0.9138, 0.7024, 0.6029], ["Dy", 0.9558, 0.1967, 0.4614], ["O", 0.4405, 0.8923, 0.235], ["Dy", 0.807, 0.1832, 0.7385], ["O", 0.6873, 0.8386, 0.1991], ["Dy", 0.2399, 0.7434, 0.6194], ["O", 0.0213, 0.6914, 0.1167], ["O", 0.6868, 0.0185, 0.6988], ["O", 0.5632, 0.4698, 0.9981], ["In", 0.3165, 0.671, 0.9246], ["O", 0.3881, 0.0078, 0.013], ["O", 0.886, 0.0842, 0.1303], ["In", 0.7975, 0.9783, 0.2449], ["O", 0.2192, 0.8226, 0.2637], ["O", 0.4304, 0.5821, 0.7922], ["O", 0.0393, 0.9282, 0.8297], ["O", 0.3114, 0.0944, 0.2749], ["In", 0.4886, 0.0471, 0.3275], ["O", 0.649, 0.9481, 0.9651], ["O", 0.813, 0.3478, 0.4037], ["Dy", 0.4111, 0.4319, 0.13], ["O", 0.9252, 0.2903, 0.6272], ["O", 0.4199, 0.7928, 0.6137], ["Dy", 0.772, 0.4233, 0.5905], ["O", 0.2311, 0.9515, 0.6878], ["O", 0.0605, 0.8072, 0.5509], ["O", 0.3413, 0.2919, 0.0074], ["In", 0.2192, 0.2178, 0.3855], ["O", 0.2832, 0.3422, 0.2574], ["O", 0.2212, 0.8213, 0.9909], ["In", 0.9444, 0.2633, 0.152], ["O", 0.7021, 0.5761, 0.5036]]}, "run_times": ["r²SCAN and HSE06 on the channel's crystal in our DFT code (8 atoms): 26 s on 16 vCPUs (Intel Xeon).", "melt, quench and vibrations of the glass with PET-MAD, 6 runs (105 atoms): 1,313 to 1,738 s each on 4 vCPUs (AMD EPYC, Intel Xeon).", "r²SCAN relaxation of the glass in our DFT code, 6 runs (105 atoms): 130 to 475 s each on 16 vCPUs (AMD EPYC, Intel Xeon).", "levels of the glass in our DFT code, once with HSE06 and twice with dielectric-dependent PBE0, 6 runs (105 atoms): 298 to 578 s each on 16 vCPUs (AMD EPYC, Intel Xeon).", "melt and quench of the insulator on the channel with PET-MAD, 10 runs (219 atoms): 497 to 1,605 s each on 16 vCPUs (AMD EPYC, Intel Xeon).", "r²SCAN relaxation of the stack in our DFT code, 10 runs (219 atoms): 129 to 416 s each on 16 vCPUs (AMD EPYC, Intel Xeon)."]}